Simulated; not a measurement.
{"formula": "Ti3Fe2Sn3", "space_group": "P-62m", "property": "magnetocrystalline anisotropy and orbital moments", "method": {"name": "r²SCAN with spin–orbit coupling, in the projected form, by second variation, summed by tetrahedra, without the spins' canting", "program": "dft", "known_error": "On 20 ferromagnetic metals in our tests, given their measured structures and orders, it had the measured easy direction for 16 and the anisotropy constant within a factor of two for 10, but another order can reverse its sign. r²SCAN has no unique form for spins that can tilt. On 60 random magnets with small cells, in the DFT code but with smearing, older PAW data and coarser k-meshes, the spin–orbit part in its multicollinear form, which we trust less, differed from the projected form's by a median of 21%, and had the other sign for 6."}, "notes": ["The anisotropy is for 0 K, and includes the dipolar energy. We haven't tested the orbital moments against measurements.", "The remaining notes are on the crystal's structure and ground state.", "r²SCAN puts the magnetic metals Cr, Fe and Co too low in energy beside many of their compounds, so one that has been made can seem unstable, most of all where that element is among its competing phases.", "r²SCAN can give a metal moments that are too large, or that the real one lacks, and can choose the wrong order."], "values": {"anisotropy_constant_MJ_per_m3": -0.45, "anisotropy_energy_meV_per_magnetic_atom": -0.19, "easy_plane_at_right_angles_to": "c", "direction_is_clear_of_the_k_point_error": true, "orbital_moments_μB": {"spins along c": {"Fe": 0.044}, "spins along a": {"Fe": 0.046}}}, "structure": {"cell": {"a": 7.111, "c": 3.138}, "sites": [["Ti", "3f", 0.4027, 0, 0], ["Fe", "2d", "1/3", "2/3", 0.5], ["Sn", "3g", 0.7432, 0, 0.5]], "relaxed_in": "r²SCAN", "starting_structure": "a calculated one from the Alexandria database"}, "ground_state": {"method": "r²SCAN", "program": "dft", "energy_above_hull_meV_per_atom": 95, "magnetic_order": "antiferromagnetic"}, "notes_on_the_results": {"notes": ["In the calculated order, spins are parallel out to 3.14 Å, and opposed in all of the Fe–Fe pairs at 4.11 Å and in all at 5.17 Å. The real crystal's pattern can be another.", "Spin–orbit coupling is added to the collinear state by second variation. In r²SCAN the spin moments within atomic spheres are Fe ±2.18 μB.", "The spins lie in the plane at right angles to c. Along c they cost 0.192 meV per magnetic atom more, so K = −0.45 MJ/m³, to within about 0.03 from the k-points and how they are summed.", "In meV per magnetic atom, the energy along a less that along c is made of −0.211 from spin–orbit coupling in second variation with smearing, −0.005 from removing the smearing and +0.024 from the dipolar fields between the atoms (without a sample's shape). Half the change in each element's spin–orbit energy is Ti +0.011, Fe −0.212, Sn −0.002. That splits what two elements cause together equally between them, and would add up to the first part if second order were exact.", "Orbital moments are means over a site's atoms, projected on orthogonalised (Löwdin) atomic orbitals, in second variation, and positive where parallel to the atom's spin.", "The dipolar part is summed over the spin density of the run without spin–orbit coupling. It leaves out each atom's field on itself, taking an atom to be all the points that lie nearest to it.", "In its projected form, r²SCAN sees the spin density only along the direction that is being tested, so a tilt of the spins away from that direction has no exchange field. Symmetry lets the spins cant when they lie along some of these directions. The projected form leaves out the energy of that canting, which can exceed the whole anisotropy, and reverse its sign.", "The finest k-mesh has 2,592 points. The directions' energies are summed on it by tetrahedra, which have no smearing but converge more slowly with the k-mesh. The density, the spin and orbital moments and the elements' shares have a Gaussian smearing of 0.1 eV. The PAW data and the cutoff, of 561 eV, are the defaults of the DFT code."]}, "run_times": {"this_property": ["r²SCAN single point (8 atoms, 324 k-points, spin-polarised): 18 s on 4 vCPUs (Intel Xeon).", "NumPy and SciPy, dipolar sum over the spin density: 3 s on 4 vCPUs (Intel Xeon).", "r²SCAN single point with force-theorem magnetic anisotropy, continued from the converged state (8 atoms, 324 k-points, 2,592-point k-mesh for the non-self-consistent bands, spin-polarised): 2.6 min on 4 vCPUs (Intel Xeon).", "Together these used 12 vCPU-minutes."]}}